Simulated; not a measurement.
{"subject": "A step of wet etching: the Si–N bond of SiF₃–NHSiF₃, attacked in water by HF with H₃O⁺, with 3 further water molecules", "context": "The cluster is a free molecule that stands for one site of silicon nitride, with no lattice to hold it. The etchant is met in acidified HF. Clusters and etchants are crossed systematically, so this needn't be a workable etch, and one step's rate isn't a film's etch rate.", "cluster_smiles": "F[Si](F)(F)[NH:2][Si:1](F)(F)F", "etchant_smiles": "[FH:3].[OH3+]", "numbered_atoms": "1 is the centre, 2 leaves it, and 3 or an atom like it attacks. Protons on N, O, S and halogens are free to move, so the names are of the starting forms.", "total_charge": 1, "method": {"search": "A learned potential (OrbMol-v2), with a correction for the solvent that we fitted to DFT, searched at random for the complexes, intermediates and saddles, with protons passing directly or by way of the other molecules. It kept only paths on which the named etchant breaks the named bond, though a water may bind the centre too, and which leave the cluster's other bonds whole. So an attack by another of the molecules, on another bond or on a capping group may be faster. Most of that search ran on a quicker network that we taught to copy the potential, which then refined the lowest. All structures are closed shells, so no path by way of radicals, or of the solid's own electrons and holes, was searched.", "structures_and_vibrations": "B3LYP-D4 in PySCF, in a C-PCM continuum of water with SMD's radii (but at least 2 Å for metals), then converged the lowest candidates, followed each saddle downhill to both its ends by relaxations in short steps, and gave the vibrations, by differences of its forces. Its basis is def2-SVP on H to F, and def2-TZVP on heavier atoms without the main groups' f functions, with diffuse functions on N, chalcogens and halogens. Every structure, vibration and energy here is from DFT or beyond. ", "energies": "Final energies are single points by PySCF, in the def2-TZVPD basis with density fitting, in SMD's continuum of water at 25 °C, with SMD18's radii for Br and I and at least 2 Å for each metal. Elements past Kr have def2's scalar-relativistic core potentials, and there is no other relativity, no spin–orbit coupling and no counterpoise correction. The second continuum is C-PCM, with 1.2 times the van der Waals radii (1.32 Å for H, and at least 2.4 Å for metals) and no surface tensions. The values in a vacuum are on the same structures. There most ions with two or more negative charges don't bind their last electrons, which only the basis holds in. CCSD(T) is a composite estimate of its basis limit in a vacuum, with ωB97M-V's solvation energy added: Hartree–Fock in quadruple zeta, MP2's correlation extrapolated from triple and quadruple zeta (both by PySCF), and Psi4's DLPNO-CCSD(T) less its local MP2 in triple zeta, with its normal cut-offs, but for a tight one on pairs and looser ones on triples. The bases are jun-cc-pV(n+d)Z for H, B to F and Al to Cl, cc-pwCVnZ for the d block, and aug-cc-pwCVnZ less its highest diffuse shell for the heavier p block, with core potentials from Cu on. The d block's outer cores and the heavier p block's d shells are correlated, and other cores are frozen. On 14 small reactions of ours, the local approximation was 0.014 eV (0.6% of their mean size) from canonical CCSD(T) on average, and at most 0.04 eV (3%), and bound every complex a little too weakly.", "charges_and_bond_orders": "Charges, Wiberg's bond orders (both in intrinsic atomic orbitals) and frontier levels are ωB97M-V's in SMD. Atoms are numbered by their lines in that point's own structure, and angles are in degrees.", "free_energies": "A free energy adds to each method's energy the zero-point and thermal terms of a rigid rotor and harmonic oscillator, with Grimme's free-rotor entropy for soft modes, at 1 mol/L. Each state is the lowest arrangement that was found for it, with no symmetry number or entropy of conformers, so values are for one bond. Changes of conformer and of hydrogen bonds, the moves of protons away from an intermediate's centre or within the reactants' and products' complexes, and a metal's uptake of water are all taken to be fast.", "barriers_and_rates": "The barrier is the largest rise in free energy along the path, from the separate reactants, their complex, or any intermediate that is reached before that rise's top. B3LYP-D4, with estimated thermal terms, judges which minima off the path are so reached. But where such a minimum seemed deep enough to raise the barrier, and its way in lay within about 30 kJ/mol of that top, ωB97M-V at 25 °C settles it for all methods. Every method's barrier is along the path that is lowest by ωB97M-V, which needn't be its own lowest. Rates are Eyring's, with no tunnelling or recrossing. The continuum is that of pure water at 25 °C at every temperature, which is a rough stand-in for a hot or concentrated bath, and its own entropy is counted in the energy. Bringing molecules together costs a gas's entropy here, so a barrier from the separate reactants probably grows too fast with temperature, by roughly 15 kJ/mol in 100 K, and these rates give no reliable activation energy."}, "known_errors": "These calculations missed their check against measurements, in every method. On 31 measured rates of molecules in water, ωB97M-V's barriers are 13 kJ/mol (17%) off on average, which is over a hundredfold in rate. It orders 49 of 53 clearly different pairs of molecules' rates rightly, but its differences are about as far off as the measured ones are large. Against 19 etch rates of Si, Ge and their compounds, each taken as one site's barrier, it's 27 kJ/mol (30%) off, and orders only 16 of 21 clear pairs rightly, so it doesn't predict selectivities. Its 22 activation energies are 30 kJ/mol (51%) too low on average. No molecule tested an oxidation, fluoride's attack on Si, or any bond of Si or Ge but Si–O, and nothing tested HfO₂, ZrO₂, a low-k film or any III–V compound but AlN. For Si–N bonds, ωB97M-V's barriers are 38 kJ/mol (40%) too low on average against six etch rates of silicon nitride, and they wrongly make it faster than silica in dilute HF. In our own tests, three new searches in place of the one, with an earlier and less thorough way of following them up, moved 102 barriers by 4 kJ/mol (6%) on average, 13 of them by over 10, and by at most 26. Converging and vibrating the structures again in a triple-zeta basis on every atom moved 21 smaller cases' barriers by 1.2 kJ/mol (1.4%) on average, and by at most 4. The forces leave out the grid's response. Adding it, on a finer grid, moved 34 structures' free energies by 0.3 kJ/mol on average (0.4% of a typical barrier), and by at most 3.", "separate_reactants": {"about": "The zero of every level is the cluster alone at 1 mol/L, and the etchant together with its waters at 1 mol/L, each in the continuum. That leaves out the coming together of HF and H₃O⁺ from a dilute bath, whose free energy is +21 kJ/mol by ωB97M-V at 1 mol/L, from three waters round each.", "cluster": {"centre": "Si6", "centre's_charge": 2.12, "centre's_neighbours": [{"atoms": "Si6–N5", "group": "NH(Si), which leaves", "length_ang": 1.685, "bond_order": 0.79, "charge": -1.25, "hydrogen_bonds_accepted": 0}, {"atoms": "Si6–F7", "group": "F", "length_ang": 1.586, "bond_order": 0.67, "charge": -0.56, "hydrogen_bonds_accepted": 0, "angle_from_the_leaving_atom": 114}, {"atoms": "Si6–F8", "group": "F", "length_ang": 1.584, "bond_order": 0.66, "charge": -0.56, "hydrogen_bonds_accepted": 0, "angle_from_the_leaving_atom": 110}, {"atoms": "Si6–F9", "group": "F", "length_ang": 1.583, "bond_order": 0.67, "charge": -0.56, "hydrogen_bonds_accepted": 0, "angle_from_the_leaving_atom": 111}], "highest_filled_eV": -11.857, "lowest_empty_eV": 0.512, "imaginary_modes_counted_as_real_per_cm": ["30i"]}, "etchant_with_its_waters": {"molecules": "HF + H₃O⁺ + 3 H₂O", "highest_filled_eV": -12.274, "imaginary_modes_counted_as_real_per_cm": ["30i"]}}, "mechanism": "associative: the centre takes a new group, and the bond breaks afterwards", "lowest_path_found": [{"point": "the reactants' complex", "molecules": "Si₂HNF₆ + HF + H₃O⁺ + 3 H₂O", "free_energy_at_25_C_kJ_per_mol": {"ωB97M-V": 28.8, "PBE0-D3(BJ)": 31.8, "r²SCAN-D4": 29.3, "LC-ωPBE-D3(BJ)": 33.3, "ωB97M-V in C-PCM": 38.4}, "energy_without_thermal_terms_by_ωB97M-V_kJ_per_mol": -30.8, "centre": "Si6", "centre's_charge": 2.1, "centre's_neighbours": [{"atoms": "Si6–N5", "group": "NH(Si), which leaves", "length_ang": 1.681, "bond_order": 0.79, "charge": -1.26, "hydrogen_bonds_accepted": 0}, {"atoms": "Si6–F7", "group": "F", "length_ang": 1.583, "bond_order": 0.67, "charge": -0.56, "hydrogen_bonds_accepted": 0, "angle_from_the_leaving_atom": 111}, {"atoms": "Si6–F8", "group": "F", "length_ang": 1.592, "bond_order": 0.66, "charge": -0.57, "hydrogen_bonds_accepted": 0, "angle_from_the_leaving_atom": 113}, {"atoms": "Si6–F9", "group": "F", "length_ang": 1.584, "bond_order": 0.66, "charge": -0.56, "hydrogen_bonds_accepted": 0, "angle_from_the_leaving_atom": 113}]}, {"point": "saddle 1", "what": "Between the two ends of its descents, Si6–F10 forms and H16 moves from F10 to O12.", "unstable_mode_per_cm": "80i", "that_mode_mostly_changes": ["Si6–F10", "O12–H16", "F10–H16"], "free_energy_at_25_C_kJ_per_mol": {"ωB97M-V": 27.2, "PBE0-D3(BJ)": 30.4, "r²SCAN-D4": 22.7, "LC-ωPBE-D3(BJ)": 30.2, "ωB97M-V in C-PCM": 51.6}, "energy_without_thermal_terms_by_ωB97M-V_kJ_per_mol": -30.1, "note": "By ωB97M-V, with the thermal terms, it lies under a neighbouring minimum, and so is no barrier from that side.", "centre": "Si6", "centre's_charge": 2.08, "centre's_neighbours": [{"atoms": "Si6–N5", "group": "NH(Si), which leaves", "length_ang": 1.691, "bond_order": 0.78, "charge": -1.23, "hydrogen_bonds_accepted": 0}, {"atoms": "Si6–F7", "group": "F", "length_ang": 1.603, "bond_order": 0.62, "charge": -0.58, "hydrogen_bonds_accepted": 0, "angle_from_the_leaving_atom": 103}, {"atoms": "Si6–F8", "group": "F", "length_ang": 1.586, "bond_order": 0.66, "charge": -0.56, "hydrogen_bonds_accepted": 0, "angle_from_the_leaving_atom": 118}, {"atoms": "Si6–F9", "group": "F", "length_ang": 1.585, "bond_order": 0.66, "charge": -0.56, "hydrogen_bonds_accepted": 0, "angle_from_the_leaving_atom": 117}, {"atoms": "Si6–F10", "group": "F", "length_ang": 2.568, "bond_order": 0.1, "charge": -0.57, "hydrogen_bonds_accepted": 2, "angle_from_the_leaving_atom": 78}], "other_changing_bonds": [{"atoms": "F10–H16", "length_ang": 1.151, "bond_order": 0.4}, {"atoms": "O12–H16", "length_ang": 1.196, "bond_order": 0.43}], "other_imaginary_modes_counted_as_real_per_cm": ["5i"]}, {"point": "intermediate 1", "what": "an adduct", "molecules": "Si₂HNF₇⁻ + 2 H₃O⁺ + 2 H₂O", "free_energy_at_25_C_kJ_per_mol": {"ωB97M-V": 6.9, "PBE0-D3(BJ)": 15.1, "r²SCAN-D4": 10.1, "LC-ωPBE-D3(BJ)": 13.2, "ωB97M-V in C-PCM": 44.3}, "energy_without_thermal_terms_by_ωB97M-V_kJ_per_mol": -76.6, "centre": "Si6", "centre's_charge": 2.02, "centre's_neighbours": [{"atoms": "Si6–N5", "group": "NH(Si), which leaves", "length_ang": 1.732, "bond_order": 0.72, "charge": -1.22, "hydrogen_bonds_accepted": 0}, {"atoms": "Si6–F7", "group": "F", "length_ang": 1.622, "bond_order": 0.62, "charge": -0.59, "hydrogen_bonds_accepted": 0, "angle_from_the_leaving_atom": 123}, {"atoms": "Si6–F8", "group": "F", "length_ang": 1.725, "bond_order": 0.47, "charge": -0.6, "hydrogen_bonds_accepted": 1, "angle_from_the_leaving_atom": 90}, {"atoms": "Si6–F9", "group": "F", "length_ang": 1.693, "bond_order": 0.5, "charge": -0.63, "hydrogen_bonds_accepted": 0, "angle_from_the_leaving_atom": 89}, {"atoms": "Si6–F10", "group": "F", "length_ang": 1.643, "bond_order": 0.58, "charge": -0.58, "hydrogen_bonds_accepted": 1, "angle_from_the_leaving_atom": 124}]}, {"point": "saddle 2", "what": "Between the two ends of its descents, H20 moves from O12 to N5.", "unstable_mode_per_cm": "702i", "that_mode_mostly_changes": ["O12–H20", "N5–H20"], "free_energy_at_25_C_kJ_per_mol": {"ωB97M-V": 23.0, "PBE0-D3(BJ)": 25.1, "r²SCAN-D4": 18.4, "LC-ωPBE-D3(BJ)": 25.4, "ωB97M-V in C-PCM": 37.8}, "energy_without_thermal_terms_by_ωB97M-V_kJ_per_mol": -44.7, "centre": "Si6", "centre's_charge": 2.06, "centre's_neighbours": [{"atoms": "Si6–N5", "group": "NH₂(Si), which leaves", "length_ang": 1.826, "bond_order": 0.57, "charge": -1.09, "hydrogen_bonds_accepted": 0}, {"atoms": "Si6–F7", "group": "F", "length_ang": 1.691, "bond_order": 0.51, "charge": -0.6, "hydrogen_bonds_accepted": 1, "angle_from_the_leaving_atom": 90}, {"atoms": "Si6–F8", "group": "F", "length_ang": 1.616, "bond_order": 0.63, "charge": -0.58, "hydrogen_bonds_accepted": 0, "angle_from_the_leaving_atom": 121}, {"atoms": "Si6–F9", "group": "F", "length_ang": 1.617, "bond_order": 0.63, "charge": -0.58, "hydrogen_bonds_accepted": 0, "angle_from_the_leaving_atom": 119}, {"atoms": "Si6–F10", "group": "F", "length_ang": 1.683, "bond_order": 0.52, "charge": -0.61, "hydrogen_bonds_accepted": 0, "angle_from_the_leaving_atom": 87}], "other_changing_bonds": [{"atoms": "N5–H20", "length_ang": 1.226, "bond_order": 0.49}, {"atoms": "O12–H20", "length_ang": 1.305, "bond_order": 0.34}]}, {"point": "intermediate 2", "what": "an adduct", "molecules": "Si₂H₂NF₇ + H₃O⁺ + 3 H₂O", "free_energy_at_25_C_kJ_per_mol": {"ωB97M-V": -3.4, "PBE0-D3(BJ)": 3.5, "r²SCAN-D4": -0.8, "LC-ωPBE-D3(BJ)": 0.4, "ωB97M-V in C-PCM": 10.7}, "energy_without_thermal_terms_by_ωB97M-V_kJ_per_mol": -74.3, "centre": "Si6", "centre's_charge": 2.09, "centre's_neighbours": [{"atoms": "Si6–N5", "group": "NH₂(Si), which leaves", "length_ang": 1.985, "bond_order": 0.41, "charge": -1.01, "hydrogen_bonds_accepted": 0}, {"atoms": "Si6–F7", "group": "F", "length_ang": 1.613, "bond_order": 0.62, "charge": -0.59, "hydrogen_bonds_accepted": 0, "angle_from_the_leaving_atom": 86}, {"atoms": "Si6–F8", "group": "F", "length_ang": 1.617, "bond_order": 0.61, "charge": -0.59, "hydrogen_bonds_accepted": 0, "angle_from_the_leaving_atom": 87}, {"atoms": "Si6–F9", "group": "F", "length_ang": 1.641, "bond_order": 0.59, "charge": -0.61, "hydrogen_bonds_accepted": 0, "angle_from_the_leaving_atom": 180}, {"atoms": "Si6–F10", "group": "F", "length_ang": 1.619, "bond_order": 0.61, "charge": -0.58, "hydrogen_bonds_accepted": 0, "angle_from_the_leaving_atom": 86}]}, {"point": "saddle 3", "what": "Between the two ends of its descents, Si6–N5 breaks.", "unstable_mode_per_cm": "87i", "that_mode_mostly_changes": ["N5–Si6"], "free_energy_at_25_C_kJ_per_mol": {"ωB97M-V": 1.8, "PBE0-D3(BJ)": 13.6, "r²SCAN-D4": 5.0, "LC-ωPBE-D3(BJ)": 14.1, "ωB97M-V in C-PCM": 2.9}, "energy_without_thermal_terms_by_ωB97M-V_kJ_per_mol": -62.9, "centre": "Si6", "centre's_charge": 2.14, "centre's_neighbours": [{"atoms": "Si6–N5", "group": "NH₂(Si), which leaves", "length_ang": 2.57, "bond_order": 0.15, "charge": -1.04, "hydrogen_bonds_accepted": 0}, {"atoms": "Si6–F7", "group": "F", "length_ang": 1.582, "bond_order": 0.66, "charge": -0.56, "hydrogen_bonds_accepted": 0, "angle_from_the_leaving_atom": 78}, {"atoms": "Si6–F8", "group": "F", "length_ang": 1.579, "bond_order": 0.67, "charge": -0.56, "hydrogen_bonds_accepted": 0, "angle_from_the_leaving_atom": 77}, {"atoms": "Si6–F9", "group": "F", "length_ang": 1.596, "bond_order": 0.65, "charge": -0.58, "hydrogen_bonds_accepted": 0, "angle_from_the_leaving_atom": 179}, {"atoms": "Si6–F10", "group": "F", "length_ang": 1.584, "bond_order": 0.66, "charge": -0.56, "hydrogen_bonds_accepted": 0, "angle_from_the_leaving_atom": 78}]}, {"point": "the products' complex", "molecules": "SiH₄O₂F₄ + SiH₃NF₃⁺ + 2 H₂O", "free_energy_at_25_C_kJ_per_mol": {"ωB97M-V": -38.3, "PBE0-D3(BJ)": -17.1, "r²SCAN-D4": -35.4, "LC-ωPBE-D3(BJ)": -29.2, "ωB97M-V in C-PCM": -34.0}, "energy_without_thermal_terms_by_ωB97M-V_kJ_per_mol": -120.9, "centre": "Si6", "centre's_charge": 2.0, "centre's_neighbours": [{"atoms": "Si6–N5", "group": "NH₃(Si), which leaves", "length_ang": 3.627, "bond_order": 0, "charge": -0.83, "hydrogen_bonds_accepted": 0}, {"atoms": "Si6–F7", "group": "F", "length_ang": 1.66, "bond_order": 0.55, "charge": -0.63, "hydrogen_bonds_accepted": 0}, {"atoms": "Si6–F8", "group": "F", "length_ang": 1.659, "bond_order": 0.54, "charge": -0.63, "hydrogen_bonds_accepted": 0}, {"atoms": "Si6–F9", "group": "F", "length_ang": 1.703, "bond_order": 0.5, "charge": -0.61, "hydrogen_bonds_accepted": 1}, {"atoms": "Si6–F10", "group": "F", "length_ang": 1.705, "bond_order": 0.48, "charge": -0.6, "hydrogen_bonds_accepted": 0}, {"atoms": "Si6–O12", "group": "OH₂", "length_ang": 1.828, "bond_order": 0.45, "charge": -0.69, "hydrogen_bonds_accepted": 0}, {"atoms": "Si6–O13", "group": "OH₂", "length_ang": 1.852, "bond_order": 0.43, "charge": -0.68, "hydrogen_bonds_accepted": 0}], "imaginary_modes_counted_as_real_per_cm": ["114i"]}], "barrier": {"at_25_C_kJ_per_mol": {"ωB97M-V": 28.8, "PBE0-D3(BJ)": 31.8, "r²SCAN-D4": 29.3, "LC-ωPBE-D3(BJ)": 33.3, "ωB97M-V in C-PCM": 51.6}, "range_over_the_methods_kJ_per_mol": 22.8, "that_range_as_percent_of_ωB97M-V's_barrier": 79, "by_ωB97M-V_it_runs": "from the separate reactants to the reactants' complex", "its_parts_by_ωB97M-V_kJ_per_mol": {"energy_in_a_vacuum": -9.7, "the_continuum": -21.2, "zero_point_energy": 9.3, "thermal_enthalpy": 4.8, "minus_T_times_entropy": 45.5}, "the_same_rise_by_the_structures'_B3LYP-D4_kJ_per_mol": 21.4}, "rates": [{"celsius": 25, "barrier_by_ωB97M-V_kJ_per_mol": 28.8, "log10_of_the_rate_per_second_with_1_mol_per_L_of_etchant_with_its_parts_together": {"ωB97M-V": 7.7, "PBE0-D3(BJ)": 7.2, "r²SCAN-D4": 7.7, "LC-ωPBE-D3(BJ)": 7.0, "ωB97M-V in C-PCM": 3.8}}, {"celsius": 80, "barrier_by_ωB97M-V_kJ_per_mol": 38.1, "log10_of_the_rate_per_second_with_1_mol_per_L_of_etchant_with_its_parts_together": {"ωB97M-V": 7.2, "PBE0-D3(BJ)": 6.8, "r²SCAN-D4": 7.2, "LC-ωPBE-D3(BJ)": 6.6, "ωB97M-V in C-PCM": 3.8}}], "net_reaction": {"about": "That bond's reaction with the neutral reagent, between separate molecules in the continuum with no explicit water, each at 1 mol/L but for water, which is pure. Against eight measured equilibria, ωB97M-V's net reactions are 28 kJ/mol (109%) too favourable for the four in which HF replaces a borate's OH, and 6 (47%) off on average for the rest. Against the NBS tables (Wagman et al., J. Phys. Chem. Ref. Data 11, Suppl. 2, 1982), ωB97M-V in SMD hydrates a lone HF 14 kJ/mol (43%) too weakly, and a water 4 kJ/mol (16%) too strongly, which by itself makes the side with HF too high.", "smiles": "F + F[Si](F)(F)N[Si](F)(F)F >> F[Si](F)(F)F + N[Si](F)(F)F", "free_energy_at_25_C_kJ_per_mol": {"ωB97M-V": -63.9, "PBE0-D3(BJ)": -61.0, "r²SCAN-D4": -68.7, "LC-ωPBE-D3(BJ)": -59.6, "CCSD(T)": -65.9, "ωB97M-V in C-PCM": -66.3}, "energy_without_thermal_terms_by_ωB97M-V_kJ_per_mol": -53.8}, "other_saddles_or_held_points": {"about": "These are the structures' own B3LYP-D4 energies, with no thermal terms, above the reactants' complex. None is on the paths above.", "list": [{"between": ["the products' complex", "an adduct"], "is_a_saddle": false, "energy_kJ_per_mol": -30.4, "changing_bonds_ang": ["N–Si 3.42"]}, {"between": ["intermediate 2", "an adduct"], "is_a_saddle": true, "energy_kJ_per_mol": -18.1, "changing_bonds_ang": ["Si–O 2.97"]}, {"between": ["an adduct", "an adduct"], "is_a_saddle": true, "energy_kJ_per_mol": -16.2, "changing_bonds_ang": ["O–H 1.45", "O–H 1.06", "O–H 1.18", "O–H 1.24"]}, {"between": ["the products' complex", "an adduct"], "is_a_saddle": true, "energy_kJ_per_mol": -15.9, "changing_bonds_ang": ["N–Si 3.11"]}]}, "starts_in_the_search": 9544, "doubts": ["Some of these results are doubtful; see the notes after them."], "series": ["SiF₃ bound to N, in which what changes is the group that leaves", "SiF₃–NHSiF₃ with each etchant"], "structures_ang": {"the separate cluster": ["F -1.192 -1.942 1.298", "Si -0.971 -1.189 -0.080", "F -2.202 -0.207 -0.252", "F -1.034 -2.305 -1.202", "N 0.475 -0.327 -0.174", "Si 0.822 1.293 0.136", "F 0.845 2.208 -1.158", "F -0.275 1.902 1.103", "F 2.249 1.455 0.803", "H 1.283 -0.887 -0.474"], "the reactants' complex": ["F -1.268 1.790 -3.010", "Si -1.072 0.615 -1.958", "F -2.201 -0.451 -2.276", "F 0.344 -0.007 -2.307", "N -1.162 1.117 -0.360", "Si -2.390 1.058 0.785", "F -1.822 1.386 2.226", "F -3.537 2.130 0.521", "F -3.152 -0.331 0.804", "F -0.523 -1.296 1.846", "O 2.195 -1.640 -0.698", "O -0.408 -2.413 -0.252", "O 1.742 -0.148 1.377", "O 1.273 2.276 0.632", "H -0.308 1.612 -0.026", "H 0.853 -0.518 1.664", "H 2.955 -2.242 -0.644", "H 2.295 -1.158 -1.536", "H -0.520 -1.827 0.933", "H 0.537 -2.291 -0.516", "H -0.557 -3.371 -0.193", "H 1.601 0.824 1.097", "H 2.003 -0.685 0.552", "H 1.223 2.928 1.351", "H 1.898 2.642 -0.015"], "saddle 1": ["F -0.428 -2.112 -3.220", "Si 0.456 -1.395 -2.115", "F 1.756 -2.294 -1.975", "F 0.919 0.004 -2.700", "N -0.372 -1.161 -0.668", "Si -1.285 -2.250 0.249", "F -1.243 -3.594 -0.624", "F -0.701 -2.712 1.650", "F -2.833 -1.943 0.403", "F -1.331 -0.152 1.729", "O 0.315 2.391 -0.802", "O -1.865 1.872 0.669", "O 2.177 0.898 0.257", "O 1.245 0.011 2.351", "H -0.265 -0.225 -0.270", "H -1.626 0.837 1.218", "H 2.976 1.422 0.444", "H 0.526 3.340 -0.802", "H 0.211 2.150 -1.739", "H -2.642 1.766 0.093", "H -1.092 2.095 0.075", "H 1.782 0.496 1.194", "H 1.486 1.518 -0.155", "H 1.568 -0.889 2.525", "H 0.268 -0.075 2.212"], "intermediate 1": ["F 0.209 3.262 -0.990", "Si -0.622 2.596 0.198", "F -1.600 3.737 0.714", "F 0.443 2.388 1.377", "N -1.312 1.172 -0.344", "Si -2.265 0.083 0.608", "F -3.886 0.054 0.562", "F -2.209 -1.086 -0.659", "F -2.266 1.212 1.870", "F -1.620 -1.038 1.621", "O 1.686 -0.020 -1.849", "O 0.146 -2.052 -1.251", "O 2.256 0.045 0.681", "O 0.923 -2.069 1.241", "H -1.081 0.894 -1.298", "H 0.076 -1.858 1.683", "H 1.245 0.757 -2.234", "H 2.442 -0.212 -2.430", "H 2.074 0.121 -0.321", "H 0.700 -1.275 -1.597", "H -0.791 -1.724 -1.132", "H 1.880 0.829 1.128", "H 1.749 -0.789 1.005", "H 0.490 -2.225 -0.313", "H 1.333 -2.802 1.731"], "saddle 2": ["F -2.306 -2.303 0.123", "Si -1.585 -1.887 -1.225", "F -0.734 -3.133 -1.685", "F -2.730 -1.604 -2.274", "N -0.594 -0.507 -0.881", "Si 0.044 0.485 -2.275", "F 0.229 1.804 -1.234", "F -0.946 1.351 -3.213", "F 1.632 0.483 -2.576", "F -0.174 -0.877 -3.240", "O 2.255 0.533 2.120", "O 1.367 -1.408 0.440", "O 0.325 2.084 1.396", "O -1.809 0.690 1.529", "H -1.041 0.065 -0.136", "H -1.870 0.029 2.239", "H 2.266 0.287 3.061", "H 3.138 0.893 1.932", "H 1.101 1.509 1.733", "H 0.384 -0.919 -0.265", "H 2.091 -1.703 -0.138", "H 0.404 2.110 0.409", "H -0.545 1.562 1.566", "H -2.651 1.175 1.546", "H 1.749 -0.722 1.049"], "intermediate 2": ["F -0.290 2.027 1.413", "Si 0.975 1.105 1.216", "F 2.257 1.999 1.421", "F 0.977 -0.014 2.328", "N 0.945 0.376 -0.359", "Si 2.497 0.596 -1.577", "F 1.691 -0.352 -2.604", "F 2.168 2.179 -1.552", "F 3.787 0.775 -2.576", "F 3.380 -0.080 -0.401", "O 0.119 -2.350 -0.072", "O -1.656 0.967 -1.423", "O -2.446 -0.325 2.525", "O -2.170 -1.096 0.105", "H 0.789 -0.654 -0.254", "H -2.043 -0.288 -0.493", "H 0.218 -2.951 -0.829", "H -1.321 -1.645 0.045", "H 0.385 -2.863 0.709", "H -2.074 1.805 -1.165", "H -1.862 0.850 -2.365", "H -1.717 -0.635 3.087", "H 0.092 0.698 -0.870", "H -2.266 -0.768 1.079", "H -2.434 0.643 2.611"], "saddle 3": ["F 1.309 -0.956 2.108", "Si 2.061 0.428 1.884", "F 2.457 0.961 3.327", "F 3.440 0.105 1.170", "N 1.097 1.460 0.962", "Si 1.254 1.093 -1.576", "F 1.185 -0.394 -1.043", "F -0.025 2.006 -1.421", "F 1.361 0.893 -3.156", "F 2.619 1.834 -1.263", "O -0.251 -2.862 0.468", "O -1.373 -0.436 -2.658", "O -1.774 0.965 1.279", "O -1.988 -1.122 -0.261", "H 0.081 1.353 1.127", "H -1.758 -0.847 -1.221", "H -0.632 -3.591 0.983", "H -1.300 -1.819 0.046", "H 0.383 -2.430 1.065", "H -2.123 -0.088 -3.168", "H -1.047 -1.193 -3.171", "H -2.069 0.787 2.188", "H 1.332 2.455 1.018", "H -1.911 -0.307 0.339", "H -2.327 1.703 0.972"], "the products' complex": ["F -1.661 1.819 0.579", "Si -0.219 2.367 0.289", "F -0.384 3.928 0.082", "F 0.793 2.204 1.479", "N 0.434 1.796 -1.260", "Si -0.312 -1.592 -0.201", "F -0.628 -3.004 -1.014", "F -0.006 -2.396 1.218", "F -0.697 -0.696 -1.597", "F 0.133 -0.125 0.546", "O -2.555 -0.704 2.726", "O -2.051 -1.405 0.330", "O 1.456 -1.736 -0.731", "O 2.857 0.473 -0.965", "H 1.426 1.436 -1.170", "H 3.384 0.692 -0.178", "H -2.812 -1.460 3.279", "H -1.769 -0.331 3.159", "H -0.100 0.974 -1.622", "H -2.629 -0.883 -0.252", "H -2.244 -1.132 1.306", "H 1.638 -2.329 -1.480", "H 0.433 2.525 -1.990", "H 3.479 0.494 -1.712", "H 2.034 -0.913 -0.823"]}, "notes_on_the_results": {"doubts": ["For the products' complex: a further imaginary mode of 114i cm⁻¹ remained, though it was pushed along that mode and relaxed again.", "The highest point of the climb is the reactants' complex, and no saddle, so the barrier is only a rough one."]}, "run_times": ["search by a learned potential (OrbMol-v2) plus a model of solvation (25 atoms): 715 s on 32 vCPUs (Intel Xeon).", "convergence of saddles, with the descents to their ends, by B3LYP-D4 in C-PCM water, in PySCF, 7 runs (25 atoms): 493 to 1,207 s each on 8 vCPUs (AMD EPYC, Intel Xeon).", "relaxation of the lowest candidates by B3LYP-D4 in C-PCM water, in PySCF, 6 runs (25 atoms): 154 to 707 s each on 8 vCPUs (AMD EPYC, Intel Xeon).", "vibrations by B3LYP-D4 in C-PCM water, in PySCF, 7 runs (25 atoms): 873 to 1,032 s each on 16 vCPUs (AMD EPYC, Intel Xeon).", "def2-TZVPD single points in PySCF, in four functionals in SMD water, and in ωB97M-V also in C-PCM and a vacuum, 9 runs (25 atoms): 530 to 762 s each on 8 vCPUs (AMD EPYC, Intel Xeon).", "search by a learned potential (OrbMol-v2) plus a model of solvation, 4 runs (2 to 10 atoms): 11 to 235 s each on 4 vCPUs (AMD EPYC, Intel Xeon).", "relaxation of the lowest candidates by B3LYP-D4 in C-PCM water, in PySCF, 5 runs (2 to 15 atoms): 12 to 251 s each on 4 vCPUs (AMD EPYC, Intel Xeon).", "vibrations by B3LYP-D4 in C-PCM water, in PySCF, 5 runs (2 to 15 atoms): 7 to 311 s each on 4 vCPUs (AMD EPYC).", "search by a learned potential (OrbMol-v2) plus a model of solvation (15 atoms): 392 s on 16 vCPUs (AMD EPYC).", "def2-TZVPD single points in PySCF, in four functionals in SMD water, and in ωB97M-V also in C-PCM and a vacuum, 5 runs (2 to 15 atoms): 11 to 170 s each on 4 vCPUs (AMD EPYC, Intel Xeon)."]}